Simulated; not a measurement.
{"formula": "Li2CrF6", "space_group": "P2_1/c", "property": "lattice thermal conductivity", "of": {"temperature_K": 300}, "method": {"name": "the phonons' Boltzmann equation with three-phonon, four-phonon and isotope scattering but none by spins, and wave-like tunnelling between branches, on forces from r²SCAN+U", "program": "The DFT code, phono3py 4.13 and FourPhonon 1.3, with our own scripts for the force constants", "known_error": "In our test of r²SCAN near 300 K on 7 crystals with such strongly damped phonons, it was typically a factor of 1.4 from the measured value, and mostly too low. None of those was a metal or a magnet, or held hydrogen."}, "notes": ["The crystal is taken as perfectly ordered, and any mixing of its elements on one kind of site, as in a solid solution, would usually lower the conductivity, and greatly if their masses differ widely.", "The conductivity is a mean over directions, for the perfect lattice as it is at 0 K, whether or not that survives to this temperature.", "The force constants were fitted to the forces in 78 randomly displaced supercells, with Born charges found by perturbation theory with PBEsol+U, on the crystal as relaxed in that, with a U of 2.8 eV on Cr.", "The forces are those of the ferromagnetic state that was calculated, at 0 K. Heat that the spins carry is left out, and so is their scattering of phonons. That scattering would lower the lattice's part, above all where the spins are disordered. In our test at 300 K, MnF₂, MnO and MnTe, and NiO and Fe₂O₃ with a U, came out at 0.7 to 1.4 times their measured conductivities, but Cr₂O₃ at 3.4 times.", "The strongest bonds set the cubic forces' share, which says little of a loosely held atom.", "The carriers' medians are weighted by the heat that each mode carries, and that of the free path needn't be the product of the other two. These medians follow whichever modes still carry the heat, so more scattering can raise them.", "Branches are counted from the lowest at each wavevector.", "The phonons' mesh has 405 wavevectors, and a listed mode's share of the heat is that of all its equivalent wavevectors together. The modes nearest Γ also stand for the longer waves that the mesh misses, so their shares, and those of the lowest frequencies, depend on the mesh.", "Tunnelling between branches is in the conductivity, and is left out of the shares of the heat and of the medians.", "An element's sites are numbered in the order in which the structure lists them.", "The heat capacity and the diffusivity too are the vibrations' alone.", "Wavevectors q are in the reciprocal axes of the conventional cell.", "The remaining notes are on the crystal's structure and ground state.", "In our tests on five chlorides and bromides, the gap in r²SCAN with a U was up to 1.5 eV too narrow. We have tested no fluoride, whose gap may be several eV too narrow.", "r²SCAN+U can choose the wrong magnetic order, or give one to a crystal that really has none."], "caution": "Some of these results are doubtful; see the notes after them.", "structure": {"cell": {"a": 4.56, "b": 4.562, "c": 9.878, "beta": 116.67}, "sites": [["Li", "4e", 0.3462, -0.0015, 0.3348], ["Cr", "2a", 0, 0, 0], ["F", "4e", 0.0428, 0.6919, 0.349], ["F", "4e", 0.2799, 0.2185, 0.4988], ["F", "4e", 0.348, 0.6941, 0.655]], "relaxed_in": "r²SCAN+U (U = 1 eV on Cr)", "starting_structure": "a calculated one from the Materials Project"}, "values": {"conductivity_W_per_m_K": 2.7, "conductivity_by_axis_W_per_m_K": {"a": 2.9, "b": 2.9, "c": 2.4}, "isotopically_pure_conductivity_W_per_m_K": 2.7, "conductivity_in_100_nm_grains_W_per_m_K": 2.5, "conductivity_by_axis_within_one_100_nm_grain_W_per_m_K": {"a": 2.6, "b": 2.6, "c": 2.2}, "frequency_below_which_heat_is_carried_in_100_nm_grains_cm-1": {"50%": 84, "90%": 267}, "percent_of_heat_by_the_lowest_three_branches_in_100_nm_grains": 59, "lattice_thermal_diffusivity_mm2_per_s": 0.84, "isochoric_heat_capacity_MJ_per_m3_K": 3.25, "heat_carriers": {"median_free_path_nm": 6.9, "median_speed_km_per_s": 2.8, "median_lifetime_ps": 2.4, "percent_of_heat_capacity_that_carries_half_the_heat": 1.6}, "frequency_below_which_heat_is_carried_cm-1": {"50%": 78, "90%": 219}, "percent_of_heat_by_frequency_cm-1": {"0 to 50": 28, "50 to 100": 38, "100 to 150": 18, "150 to 200": 4, "200 to 250": 3, "250 to 300": 2, "300 to 350": 2, "350 to 400": 0, "400 to 450": 0, "450 to 500": 1, "over 500": 4}, "percent_of_heat_by_branch": {"1": 30, "2": 18, "3": 15, "4": 6, "5": 4, "6": 4, "7 to 54": 23}, "modes_that_carry_the_most_heat": [{"branch": 1, "at": "q = (1/9, 1/9, −1/5)", "equivalent_wavevectors": 4, "frequency_cm-1": 30, "speed_km_per_s": 2.8, "lifetime_ps": 18, "percent_of_heat": 2.2}, {"branch": 3, "at": "q = (0, 1/9, 0)", "equivalent_wavevectors": 2, "frequency_cm-1": 42, "speed_km_per_s": 5.0, "lifetime_ps": 9.1, "percent_of_heat": 2.2}, {"branch": 1, "at": "q = (1/9, 1/9, 0)", "equivalent_wavevectors": 4, "frequency_cm-1": 32, "speed_km_per_s": 2.8, "lifetime_ps": 16, "percent_of_heat": 2.1}, {"branch": 2, "at": "q = (0, 0, 1/5)", "equivalent_wavevectors": 2, "frequency_cm-1": 25, "speed_km_per_s": 3.2, "lifetime_ps": 22, "percent_of_heat": 1.9}, {"branch": 1, "at": "q = (0, 0, 1/5)", "equivalent_wavevectors": 2, "frequency_cm-1": 22, "speed_km_per_s": 2.9, "lifetime_ps": 26, "percent_of_heat": 1.9}, {"branch": 3, "at": "q = (0, 0, 1/5)", "equivalent_wavevectors": 2, "frequency_cm-1": 42, "speed_km_per_s": 5.5, "lifetime_ps": 6.8, "percent_of_heat": 1.7}, {"branch": 1, "at": "q = (0, 1/9, 0)", "equivalent_wavevectors": 2, "frequency_cm-1": 27, "speed_km_per_s": 3.2, "lifetime_ps": 16, "percent_of_heat": 1.6}, {"branch": 3, "at": "q = (0, 1/9, 1/5)", "equivalent_wavevectors": 4, "frequency_cm-1": 59, "speed_km_per_s": 4.9, "lifetime_ps": 3.9, "percent_of_heat": 1.5}], "heat_capacity_weighted_anharmonic_linewidth_percent_of_frequency": 6.2, "cubic_forces_at_classical_thermal_displacements_percent_of_harmonic": 20, "four_phonon_percent_of_heat_carrying_phonons_scattering": 13, "tunnelling_percent_of_conductivity": 20}, "ground_state": {"method": "r²SCAN+U", "program": "dft", "energy_above_hull_meV_per_atom": 0, "magnetic_order": "ferromagnetic", "kind_of_order_is_decided_in_this_method": false}, "notes_on_the_results": {"notes": ["The conductivity would be 13% higher without four-phonon scattering, and unchanged in the relaxation-time approximation.", "Our own correction for the longest sound waves, which phono3py's mesh samples poorly, gives 9% of the conductivity.", "The grains' walls are taken to scatter every phonon. The conductivity in grains includes 0.56 W/(m K) of tunnelling, which was calculated again with the walls' scattering added to the modes' widths. The values by axis within one grain include tunnelling.", "Tunnelling isn't calculated again for the mean values without four-phonon scattering and with one isotope of each element, but is held at 0.56 W/(m K).", "By the fitted force constants, the lowest optical mode at Γ is 66 cm⁻¹, with 100% of its kinetic energy on F (43% on F2 and 29% on F3); and the lowest mode of the waves that double the cell, at q = (0, 0, 1/2), is 55 cm⁻¹, moving the atoms mostly along a, with 63% of its kinetic energy on F (22% on F2 and 20% on F3) and 31% on Cr. A mode can be low because its atoms are heavy, so these shares needn't show which atom is held most loosely.", "At 300 K its phonons are strongly damped. Heat then also shifts their frequencies, which is left out, and can change the value by a third or more.", "A separate calculation of its harmonic spectrum, by frozen waves, found no imaginary mode at its own wavevectors.", "The remaining notes are on the crystal's structure and ground state.", "The magnetic order is undecided, since the lowest states are too close to rank with confidence."]}, "run_times": {"this_property": ["Drawing of randomly displaced supercells: 2 s on 4 vCPUs (AMD EPYC).", "r²SCAN+U single point, 82 runs (spin-polarised): from 22 s (54 atoms, 12 k-points) to 3.2 min (90 atoms, 3×3×3 k-mesh) on 16 vCPUs, summing to 76 min.", "PBEsol+U single point, 4 runs (18 atoms, spin-polarised): from 10 s (36 k-points, light settings) to 12 s (48 k-points) on 4 vCPUs (AMD EPYC), summing to 45 s.", "PBEsol+U single point (18 atoms, 256 k-points, spin-polarised): 15 s on 16 vCPUs (AMD EPYC).", "PBEsol+U search for the lowest filling of the orbitals, 2 runs (18 atoms, 18 k-points, spin-polarised, light settings): 7 to 77 s each on 4 vCPUs (AMD EPYC).", "PBEsol+U relaxation, 2 runs (18 atoms, spin-polarised): 16 s (192 k-points, 2 steps) and 23 s (100 k-points, 10 steps) on 16 vCPUs (AMD EPYC).", "PBEsol+U single point with band energies, 2 runs (18 atoms, 192 k-points, spin-polarised): 14 s (bands at 21 k-points) and 18 s (bands at 196 k-points) on 16 vCPUs (AMD EPYC).", "PBEsol+U DFPT permittivity and Born charges with their ground state (18 atoms, 140 k-points, further k-points of its own for the field's response, spin-polarised): 72 s on 16 vCPUs (AMD EPYC).", "phono3py and FourPhonon, phonon Boltzmann transport with three-phonon scattering and randomly sampled four-phonon processes, after a fit of force constants to given forces (18 atoms, 405 three-phonon q-points): 4.7 min on 16 vCPUs (AMD EPYC).", "Together these used 22 vCPU-hours."]}}